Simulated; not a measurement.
{"layers_of": "CH3O", "formula": "CH3O", "series": "Only the coverage changes.", "face": "C54-TiSi₂(131)", "about": "Part of a network of reactions for the thermal atomic layer deposition of TiSi2 on itself. The slab was cut from the crystal at rev-vdW-DF2's lattice (a = 4.805, b = 8.267, c = 8.541 Å), and is 7.5 Å thick, with its lowest 50% of atoms held and Si and Ti outermost. In rev-vdW-DF2 its surface energy is 10% above that of the lowest face that was tried, (111), at chemical potentials midway between those of the film's equilibria with its two neighbouring solids. In rev-vdW-DF2's tests of this slab with Cl, CO and an adatom, a finer k-mesh than the energies' moved an energy of adsorption by up to 0.01 eV (0.8%), a wider cell (where the site was the same) by 0.008 eV (0.5%), and more held layers by 0.01 eV (0.7%), where the percentages are of those energies' mean size. By rev-vdW-DF2's static energies this ending would take up more Si even at the film's Si-poor limit, so a lone fragment here binds to a face that would probably be partly covered. The film is taken to be this form of the crystal, though it may grow in another, or be amorphous.", "method": "Plane-wave PAW DFT in our DFT code. rev-vdW-DF2 made the structures and vibrations, from starts that learned potentials proposed, and r²SCAN+rVV10, optB88-vdW and RPBE are single points on those structures. optB88-vdW is close kin to rev-vdW-DF2, so their agreement shows little. RPBE has no dispersion, so it binds large fragments too weakly, to the slab and to each other. A star marks what is adsorbed. Energies are electronic, with no zero-point energy unless they say so. PET-MAD ran with D3 dispersion. The slab is Ti24Si48, with its lowest 36 atoms held, in a cell of 1.11 nm² by 25 Å, with a dipole correction. Its k-mesh is 2×2 shifted for structures and 3×3 shifted for energies, which are extrapolated from a Gaussian smearing of 0.2 eV. Each energy had a search for lower electronic states. rev-vdW-DF2's also tested for a magnet, and the other methods have spin only where it found one. Each layer is the lowest that was found with every copy whole and touching the slab, and with no atom of the slab over about 1.8 Å from its site. It has to repeat with the cell, so an order that doesn't fit is missed. Copies may not come within bonding distance, of about 1.25 single bonds, except by metal, Si or B atoms, or as bare P. Nothing here tests a layer against breaking up, or against a compound of the film.", "known_errors": ["Against 9 binding energies of H, O and small molecules on Ru, Rh and Ir, derived from measurements, the mean absolute error was 0.33 eV (29% of the mean size) in rev-vdW-DF2, 0.49 (43%) in r²SCAN+rVV10, 0.33 (29%) in optB88-vdW and 0.29 (25%) in RPBE. In rev-vdW-DF2, all of them were too strong. RPBE's error is mostly that of NH₃ and two alkanes, which it binds too weakly or not at all. In rev-vdW-DF2, 7 differences between them of over 0.2 eV (0.61 on average) were 25% off, and 100% had the right sign. So rev-vdW-DF2 missed our pass mark (0.2 eV and 25%, with differences under 50% off and 85% right in sign). Trends between faces are barely tested. No measured case had a halogen, a precursor or a large ligand, or was on Mo or a compound.", "Against the 7 densest layers seen in vacuum on Ru and Rh, the mean absolute error was 0.10 of a layer (17% of the mean size) in rev-vdW-DF2, 0.14 (23%) in r²SCAN+rVV10, 0.10 (17%) in optB88-vdW and 0.08 (14%) in RPBE. Ours end where one more molecule binds by under 30 kT, partly at assumed temperatures, and Cl's and Br's were 56% and 31% too dense in rev-vdW-DF2, though slow sticking may limit the measured ones. Against 2 measured falls of binding with coverage on Ru, the mean absolute error was 0.18 eV (41% of the mean size) in rev-vdW-DF2, 0.15 (34%) in r²SCAN+rVV10, 0.18 (40%) in optB88-vdW and 0.07 (16%) in RPBE. So rev-vdW-DF2 met our pass mark (20% in the layers, and 0.2 eV and 50% in the falls). No measured case was of a large ligand, or on Mo or a compound.", "For 42 random fragments and faces, a search twice as long from another seed differed by 0.010 eV a copy on average over 216 counts (4% of their mean change with coverage), and 0.24 at worst, where no atom of the slab had moved by over 0.8 Å. Where one had, it was 0.037 eV a copy on average over 69 counts (11% of their mean change with coverage), and 0.23 at worst.", "In 54 random cases with no spin in the narrower cells, VASP's r²SCAN+rVV10 gave the changes in a copy's mean energy with coverage within 0.011 eV of this program's on average (2.4% of their mean size), and 0.05 eV at worst."], "search": "At each count the learned potential PET-MAD began 48 to 112 relaxations, of ordered and random arrangements and of changes to the lowest. Another learned potential also ranked the lowest, with short anneals. DFT relaxed up to 5 of each count, and a lower one may exist.", "reaction": "CH4(g) + H2O(g) → CH3O* + 1.5 H2(g)", "how_to_read": "A further copy's energy is the mean for those added since the row before. Structures have z from the clean slab's highest atom, and leave out H. Distances between copies leave out H. Only the last listed copy vibrates, with everything else still, and it needn't be a typical one.", "clean_face_in_rev-vdW-DF2": {"sides_Å": [[11.3, 0.0], [-0.33, 9.78]], "repeats_of_its_smallest_cell": 3, "work_function_eV": 4.38, "highest_atoms_Å": "Si 7.23 2.15 -2.34; Si 3.25 8.67 -2.34; Si 10.89 5.41 -2.34; Ti 9.73 1.04 -2.31; Ti 5.75 7.56 -2.31; Ti 2.09 4.30 -2.31; Si 4.61 3.26 -2.24; Si 0.95 0.00 -2.24; Si 8.27 6.52 -2.24; Si 8.34 4.55 -0.61; Si 4.68 1.29 -0.61; Si 0.70 7.81 -0.61; Ti 10.79 3.55 -0.62; Ti 7.13 0.28 -0.62; Ti 3.15 6.81 -0.62; Si 1.98 2.47 -0.55; Si 9.29 8.99 -0.55; Si 5.63 5.73 -0.55; Si 11.26 1.05 -0.03; Si 7.28 7.57 -0.03; Si 3.62 4.31 -0.03; Ti 6.21 3.27 -0.07; Ti 2.55 0.00 -0.07; Ti 9.87 6.53 -0.07; Si 8.75 2.11 0.00; Si 4.76 8.63 0.00; Si 1.10 5.37 0.00"}, "layers": [{"copies": 1, "per_nm²": 0.9, "each_further_copy_eV": {"rev-vdW-DF2": -0.66, "r²SCAN+rVV10": -0.57, "optB88-vdW": -0.78, "RPBE": -0.09, "range": "0.69 eV, 131% of their mean size (0.21 eV without RPBE)", "signs": "agree"}, "in_rev-vdW-DF2": {"copies_by_their_bonds": {"O to 1 Ti": 1}, "bonds_to_the_slab_Å": {"O–Ti": "1.78"}, "mean_bader_charge_e": -0.51, "work_function_eV": 4.2, "largest_move_of_a_slab_atom_Å": 0.19, "the_last_copy's_wavenumbers_cm-1": "8 38 52 190 199 437 1128 1129 1139 1417 1431 1431 2899 2963 2969", "structure_Å": "C 6.30 3.91 3.21; O 6.24 3.48 1.89"}}, {"copies": 3, "per_nm²": 2.7, "each_further_copy_eV": {"rev-vdW-DF2": -0.67, "r²SCAN+rVV10": -0.58, "optB88-vdW": -0.8, "RPBE": -0.07, "range": "0.73 eV, 138% of their mean size (0.22 eV without RPBE)", "signs": "agree"}, "mean_of_all_copies_eV": {"rev-vdW-DF2": -0.67, "r²SCAN+rVV10": -0.57, "optB88-vdW": -0.79, "RPBE": -0.08}, "in_rev-vdW-DF2": {"copies_by_their_bonds": {"O to 1 Ti": 3}, "bonds_to_the_slab_Å": {"O–Ti": "1.79"}, "to_the_nearest_other_copy_Å": "4.49 to 4.55", "mean_bader_charge_e": -0.52, "work_function_eV": 4.0, "largest_move_of_a_slab_atom_Å": 0.19, "the_last_copy's_wavenumbers_cm-1": "30 43 56 190 199 440 1125 1129 1134 1417 1429 1431 2892 2956 2963", "structure_Å": "C 6.50 4.16 3.12; O 6.28 3.54 1.89; C 10.08 7.43 3.13; O 9.92 6.80 1.89; C 2.47 10.68 3.13; O 2.29 10.06 1.89"}}, {"copies": 6, "per_nm²": 5.4, "each_further_copy_eV": {"rev-vdW-DF2": 0.02, "r²SCAN+rVV10": 0.05, "optB88-vdW": -0.1, "RPBE": 0.94, "range": "1.04 eV, 375% of their mean size (0.15 eV without RPBE)", "signs": "differ"}, "mean_of_all_copies_eV": {"rev-vdW-DF2": -0.32, "r²SCAN+rVV10": -0.26, "optB88-vdW": -0.45, "RPBE": 0.43}, "in_rev-vdW-DF2": {"copies_by_their_bonds": {"O to 1 Ti": 3, "O to 1 Si and 1 Ti": 2, "O to 1 Si and 2 Ti": 1}, "bonds_to_the_slab_Å": {"O–Si": "1.79 to 1.80", "O–Ti": "1.81 to 2.42"}, "to_the_nearest_other_copy_Å": "2.79 to 3.51", "mean_bader_charge_e": -0.68, "work_function_eV": 3.28, "largest_move_of_a_slab_atom_Å": 0.5, "the_last_copy_is_bonded": "O to 1 Si and 1 Ti", "the_last_copy's_wavenumbers_cm-1": "114 123 172 247 275 414 980 1129 1141 1408 1421 1430 2896 2962 2997", "structure_Å": "C 5.36 4.30 2.94; O 5.93 3.51 1.94; C 9.76 7.52 3.17; O 9.85 6.81 1.97; C 3.44 0.42 3.09; O 2.77 0.10 1.92; C 2.01 6.45 2.46; O 2.26 5.84 1.18; C 8.00 1.38 2.32; O 7.68 1.58 0.92; C 0.19 2.34 2.41; O -0.52 2.12 1.18"}}, {"copies": 7, "per_nm²": 6.3, "each_further_copy_eV": {"rev-vdW-DF2": 0.45, "r²SCAN+rVV10": 0.5, "optB88-vdW": 0.29, "RPBE": 1.33, "range": "1.04 eV, 162% of their mean size (0.21 eV without RPBE)", "signs": "agree"}, "mean_of_all_copies_eV": {"rev-vdW-DF2": -0.21, "r²SCAN+rVV10": -0.15, "optB88-vdW": -0.34, "RPBE": 0.56}, "in_rev-vdW-DF2": {"copies_by_their_bonds": {"O to 1 Ti": 3, "O to 1 Si and 1 Ti": 2, "O to 1 Si": 1, "O to 1 Si and 2 Ti": 1}, "bonds_to_the_slab_Å": {"O–Si": "1.70 to 1.81", "O–Ti": "1.81 to 2.41"}, "to_the_nearest_other_copy_Å": "2.77 to 3.43", "mean_bader_charge_e": -0.7, "work_function_eV": 3.26, "largest_move_of_a_slab_atom_Å": 0.52, "the_last_copy_is_bonded": "O to 1 Si and 1 Ti", "the_last_copy's_wavenumbers_cm-1": "114 126 171 249 277 412 983 1129 1142 1407 1422 1429 2896 2962 2996", "structure_Å": "C 4.84 3.51 2.99; O 5.75 3.28 1.95; C 6.67 6.67 2.70; O 7.12 7.71 1.84; C 10.11 7.65 3.07; O 10.04 6.82 1.95; C 3.19 0.04 3.24; O 2.65 0.02 1.96; C 2.08 6.35 2.46; O 2.32 5.79 1.16; C 7.98 1.35 2.30; O 7.67 1.59 0.91; C 0.16 2.33 2.41; O -0.53 2.11 1.18"}}, {"copies": 9, "per_nm²": 8.1, "mean_of_all_copies_eV": {"rev-vdW-DF2": -0.07, "r²SCAN+rVV10": -0.05, "optB88-vdW": -0.2, "RPBE": 0.79}, "in_rev-vdW-DF2": {"copies_by_their_bonds": {"O to 1 Ti": 4, "O to 1 Si": 2, "O to 1 Si and 2 Ti": 2, "O to 1 Si and 1 Ti": 1}, "bonds_to_the_slab_Å": {"O–Si": "1.69 to 1.78", "O–Ti": "1.82 to 2.52"}, "to_the_nearest_other_copy_Å": "2.69 to 3.13", "mean_bader_charge_e": -0.7, "work_function_eV": 3.03, "largest_move_of_a_slab_atom_Å": 0.83, "the_last_copy_is_bonded": "O to 1 Ti", "the_last_copy's_wavenumbers_cm-1": "126 169 215 232 313 410 1121 1128 1137 1417 1432 1449 2883 2939 2949", "structure_Å": "C 2.26 5.16 2.19; O 3.26 5.37 1.18; C 10.90 -0.09 2.54; O 10.90 1.01 1.66; C 6.81 6.40 2.55; O 6.99 7.58 1.79; C 7.81 1.16 2.36; O 7.73 1.51 0.96; C 3.96 8.05 2.47; O 3.77 8.14 1.04; C 10.47 3.68 2.70; O 10.85 3.68 1.36; C 5.62 3.52 3.32; O 5.93 3.33 1.98; C 2.58 1.50 2.87; O 2.62 0.50 1.90; C 9.90 6.79 3.36; O 9.93 6.53 1.99"}}, {"copies": 10, "per_nm²": 9.0, "mean_of_all_copies_eV": {"rev-vdW-DF2": 0.01, "r²SCAN+rVV10": 0.03, "optB88-vdW": -0.12, "RPBE": 0.9}, "in_rev-vdW-DF2": {"copies_by_their_bonds": {"O to 1 Ti": 5, "O to 1 Si": 3, "O to 1 Si and 1 Ti": 2}, "bonds_to_the_slab_Å": {"O–Si": "1.69 to 1.76", "O–Ti": "1.81 to 2.19"}, "to_the_nearest_other_copy_Å": "2.55 to 2.97", "mean_bader_charge_e": -0.68, "work_function_eV": 3.07, "largest_move_of_a_slab_atom_Å": 0.64, "the_last_copy_is_bonded": "O to 1 Ti", "the_last_copy's_wavenumbers_cm-1": "131 159 200 240 302 413 1122 1128 1134 1410 1426 1449 2879 2929 2952", "structure_Å": "C 10.44 9.55 2.41; O 10.69 10.71 1.65; C 10.97 3.76 2.74; O 10.98 3.62 1.36; C 6.72 6.58 2.51; O 7.40 7.52 1.70; C 2.55 6.84 2.65; O 3.13 6.89 1.38; C 8.22 1.52 2.40; O 7.88 1.61 1.00; C 2.37 0.28 3.31; O 2.53 0.03 1.95; C 5.68 3.73 3.29; O 5.98 3.38 1.97; C 5.25 9.60 2.44; O 5.62 9.25 1.11; C 2.83 3.09 2.36; O 3.13 4.23 1.59; C 9.86 6.70 3.33; O 10.03 6.47 1.97"}}, {"copies": 11, "per_nm²": 10.0, "each_further_copy_eV": {"rev-vdW-DF2": 1.9, "r²SCAN+rVV10": 1.95, "optB88-vdW": 1.8, "RPBE": 3.7, "range": "1.90 eV, 81% of their mean size (0.15 eV without RPBE)", "signs": "agree"}, "mean_of_all_copies_eV": {"rev-vdW-DF2": 0.19, "r²SCAN+rVV10": 0.21, "optB88-vdW": 0.06, "RPBE": 1.16}, "in_rev-vdW-DF2": {"copies_by_their_bonds": {"O to 1 Si and 1 Ti": 4, "O to 1 Ti": 3, "O to 1 Si": 2, "O to 1 Si and 2 Ti": 1, "O to 2 Ti": 1}, "bonds_to_the_slab_Å": {"O–Si": "1.69 to 1.88", "O–Ti": "1.83 to 2.43"}, "to_the_nearest_other_copy_Å": "2.49 to 3.07", "mean_bader_charge_e": -0.72, "work_function_eV": 2.89, "largest_move_of_a_slab_atom_Å": 0.53, "the_last_copy_is_bonded": "O to 1 Ti", "the_last_copy's_wavenumbers_cm-1": "131 187 209 235 298 379 1103 1129 1143 1424 1439 1441 2877 2913 2953", "structure_Å": "C 3.11 1.89 2.39; O 2.28 1.55 1.29; C 9.11 3.58 2.28; O 9.61 2.77 1.20; C 3.76 5.33 2.58; O 3.16 5.33 1.28; C 8.10 0.26 2.54; O 7.44 0.26 1.32; C 6.92 6.26 2.52; O 7.25 7.36 1.71; C 4.72 8.67 2.40; O 4.75 7.95 1.16; C 9.78 7.22 3.33; O 9.92 6.80 2.01; C 0.67 4.74 2.31; O 0.19 4.90 0.96; C -0.04 1.16 2.79; O -0.25 0.43 1.60; C 1.55 8.09 2.46; O 2.29 8.29 1.27; C 6.03 2.72 3.32; O 6.10 3.08 1.98"}}, {"copies": 13, "per_nm²": 11.8, "each_further_copy_eV": {"rev-vdW-DF2": 2.58, "r²SCAN+rVV10": 2.61, "optB88-vdW": 2.42, "RPBE": 4.07, "range": "1.65 eV, 57% of their mean size (0.19 eV without RPBE)", "signs": "agree"}, "mean_of_all_copies_eV": {"rev-vdW-DF2": 0.55, "r²SCAN+rVV10": 0.57, "optB88-vdW": 0.42, "RPBE": 1.61}, "in_rev-vdW-DF2": {"copies_by_their_bonds": {"O to 1 Ti": 3, "O to 1 Si": 3, "O to 2 Si": 2, "O to 1 Si and 1 Ti": 2, "O to 1 Si and 2 Ti": 2, "O to 2 Ti": 1}, "bonds_to_the_slab_Å": {"O–Si": "1.70 to 1.91", "O–Ti": "1.85 to 2.41"}, "to_the_nearest_other_copy_Å": "2.48 to 2.67", "mean_bader_charge_e": -0.76, "work_function_eV": 2.77, "largest_move_of_a_slab_atom_Å": 0.76, "the_last_copy_is_bonded": "O to 1 Si and 1 Ti", "the_last_copy's_wavenumbers_cm-1": "221 272 313 342 374 496 979 1142 1178 1433 1453 1488 2991 3085 3121", "structure_Å": "C 3.23 2.92 2.31; O 2.83 3.29 0.97; C 1.28 7.70 2.29; O 2.25 7.84 1.29; C 9.60 6.54 3.36; O 9.72 6.52 1.98; C 3.75 6.00 2.70; O 3.69 5.69 1.30; C 0.18 1.54 3.64; O 0.56 1.47 2.29; C 3.17 0.20 3.31; O 3.01 0.41 1.96; C 6.87 6.20 2.24; O 7.22 7.41 1.61; C 9.53 9.28 2.43; O 9.75 9.81 1.11; C 6.04 3.44 3.40; O 5.99 3.47 2.01; C 7.29 1.03 2.18; O 7.41 1.54 0.85; C 5.56 8.67 3.43; O 4.95 8.66 2.17; C 0.66 4.59 2.22; O 0.17 4.86 0.89; C 9.18 3.54 2.19; O 9.70 2.70 1.15"}}, {"copies": 14, "per_nm²": 12.7, "mean_of_all_copies_eV": {"rev-vdW-DF2": 0.71, "r²SCAN+rVV10": 0.73, "optB88-vdW": 0.57, "RPBE": 1.77}, "in_rev-vdW-DF2": {"copies_by_their_bonds": {"O to 1 Si": 5, "O to 1 Ti": 3, "O to 2 Si and 1 Ti": 2, "O to 2 Si": 1, "O to 1 Si and 2 Ti": 1, "O to 1 Si and 1 Ti": 1, "C to 1 Ti; H to 1 Ti; O to 1 Si and 2 Ti": 1}, "bonds_to_the_slab_Å": {"C–Ti": "2.45", "H–Ti": "2.09", "O–Si": "1.70 to 2.03", "O–Ti": "1.88 to 2.41"}, "to_the_nearest_other_copy_Å": "2.51 to 2.77", "mean_bader_charge_e": -0.78, "work_function_eV": 2.65, "largest_move_of_a_slab_atom_Å": 1.4, "the_last_copy_is_bonded": "C to 1 Ti; H to 1 Ti; O to 1 Si and 2 Ti", "the_last_copy's_wavenumbers_cm-1": "267 301 336 368 451 560 985 1131 1149 1344 1431 1515 2866 3072 3176", "structure_Å": "C 2.05 9.06 3.56; O 2.02 9.31 2.20; C 5.59 8.97 4.13; O 4.91 8.89 2.92; C 3.31 4.13 3.03; O 3.90 4.32 1.77; C 6.25 6.33 2.27; O 6.53 7.54 1.54; C 4.04 1.54 2.25; O 4.33 0.70 1.11; C 6.37 3.68 3.39; O 6.46 3.54 2.01; C 10.83 8.37 2.00; O 10.59 8.28 0.59; C 7.25 1.12 2.28; O 7.71 1.51 0.98; C 8.95 6.49 3.26; O 9.24 6.27 1.92; C 0.80 1.98 3.66; O 0.95 2.29 2.30; C 9.42 3.58 2.42; O 9.82 3.00 1.19; C 9.54 0.34 3.64; O 9.73 0.69 2.30; C 0.76 5.47 2.95; O 1.23 5.09 1.68; C 3.28 7.02 1.75; O 3.89 7.95 0.84"}}, {"copies": 15, "per_nm²": 13.6, "mean_of_all_copies_eV": {"rev-vdW-DF2": 0.95, "r²SCAN+rVV10": 0.98, "optB88-vdW": 0.79, "RPBE": 2.02}, "in_rev-vdW-DF2": {"copies_by_their_bonds": {"O to 1 Si and 1 Ti": 5, "O to 1 Si": 4, "O to 1 Ti": 3, "O to 2 Ti": 2, "O to 1 Si and 2 Ti": 1}, "bonds_to_the_slab_Å": {"O–Si": "1.69 to 1.79", "O–Ti": "1.91 to 2.27"}, "to_the_nearest_other_copy_Å": "2.45 to 2.71", "mean_bader_charge_e": -0.76, "work_function_eV": 2.59, "largest_move_of_a_slab_atom_Å": 1.5, "the_last_copy_is_bonded": "O to 1 Ti", "the_last_copy's_wavenumbers_cm-1": "196 250 279 294 316 432 1043 1130 1135 1426 1450 1466 2860 2885 2912", "structure_Å": "C 8.18 9.29 2.54; O 8.17 10.11 1.37; C 4.89 5.92 2.63; O 5.12 6.73 1.48; C 10.11 4.73 2.72; O 9.86 4.85 1.33; C 5.13 8.53 4.46; O 4.78 8.69 3.12; C 6.39 1.34 2.93; O 6.17 1.48 1.54; C 0.28 0.18 2.44; O 0.53 0.29 1.05; C 4.10 3.16 2.28; O 4.65 3.67 1.08; C 9.70 1.85 4.32; O 9.40 2.03 2.97; C 2.48 7.89 2.29; O 3.25 8.28 1.11; C 2.08 5.34 4.19; O 1.76 5.39 2.84; C 0.93 2.99 2.09; O 0.89 3.97 1.05; C 2.87 0.91 3.53; O 2.84 0.69 2.16; C 7.70 6.58 2.40; O 8.05 7.11 1.13; C 7.14 3.98 3.82; O 7.07 3.82 2.44; C 10.74 7.39 3.55; O 10.62 7.26 2.16"}}], "denser_layers": "The search stopped once further copies bound over 3.5 eV more weakly than a lone one on PET-MAD. ", "lower_structures": ["In rev-vdW-DF2, with 13 in the cell, a start in which one of the slab's atoms left its site ended 1.86 eV a cell lower, so that layer is at best metastable.", "In rev-vdW-DF2, with 14 in the cell, a start in which one of the slab's atoms left its site ended 0.76 eV a cell lower, so that layer is at best metastable.", "In rev-vdW-DF2, with 15 in the cell, a start in which one of the slab's atoms left its site ended 2.95 eV a cell lower, so that layer is at best metastable."], "whether_the_methods_agree_on_further_copies": {"margin_eV": 0.05, "on_each_member's_sign": {"agree": 5, "disagree": 1}, "on_each_pair's_order": {"agree": 14, "disagree": 0, "too_close_to_tell": 1}}, "doubts": ["Some of these results are doubtful; see the notes after them."], "notes_on_the_results": {"doubts": ["With 9, 14, 15 in the cell, atoms of the slab move by up to 1.5 Å, which the listed structures don't show. So those energies include a lifting of atoms or a rebuilding of the face, which wasn't searched for itself. They can lie several eV a cell above the lowest, so no further copy's energy is listed between such a row and the next."]}, "run_times": ["a search for a fragment's layers with the learned potential PET-MAD (147 atoms): 8,260 s on 16 vCPUs (Intel Xeon).", "anneals by molecular dynamics, and relaxations with a learned potential, and not DFT, 10 runs (77 to 147 atoms): 75 to 159 s each on one shared H100.", "relaxations with a learned potential, and not DFT, 10 runs (77 to 147 atoms): 2 to 8 s each on one shared H100.", "rev-vdW-DF2 relaxation of a slab in our DFT code, 43 runs (72 to 147 atoms): 31 to 846 s each on 16 vCPUs (AMD EPYC, Intel Xeon).", "rev-vdW-DF2 single point on a slab in our DFT code, with a search for lower electronic states, 12 runs (72 to 147 atoms): 14 to 878 s each on 16 vCPUs (AMD EPYC, Intel Xeon).", "r²SCAN+rVV10 single point on a slab in our DFT code, with a search for lower electronic states, 11 runs (72 to 147 atoms): 104 to 383 s each on 16 vCPUs (AMD EPYC, Intel Xeon).", "optB88-vdW single point on a slab in our DFT code, with a search for lower electronic states, 11 runs (72 to 147 atoms): 31 to 135 s each on 16 vCPUs (AMD EPYC, Intel Xeon).", "RPBE single point on a slab in our DFT code, with a search for lower electronic states, 11 runs (72 to 147 atoms): 21 to 77 s each on 16 vCPUs (AMD EPYC, Intel Xeon).", "rev-vdW-DF2 force constants of an adsorbate by finite differences in our DFT code, 10 runs (77 to 147 atoms): 329 to 1,190 s each on 16 vCPUs (AMD EPYC, Intel Xeon)."]}